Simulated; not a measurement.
{"material": "amorphous SiO₂/largely crystalline HfO₂ with an oxide layer of 75% Pr and 25% Sr", "family": "dipole layers between amorphous silica and largely crystalline hafnia", "design": {"dopant": "Sr", "codopant": "Pr", "share": 75}, "added_cations_1e14_per_cm2": {"Pr": 5.44, "Sr": 1.81}, "method": "Learned potentials made this structure. NEP89 quenched the two films, and PET-MAD relaxed them, and then, with every mass set to 25 u, melted the middle of the stack at 5000 K, held it at 3200 K for 4.5 ps, cooled it to 1400 K in 9 ps and then to 100 K, and relaxed it. r²SCAN in our DFT code at 500 eV (PAW, Γ point, dipole correction) then relaxed it for up to 12 steps, towards 0.12 eV/Å. Atoms tagged 0 stayed where the potentials put them, and those tagged 2 moved as one body. The undoped stacks' and crystalline oxides' values were calculated beforehand in our DFT code, with the same PAW files. A threshold shift is the vacuum step of a blank, which is the same stack with a layer of HfO₂, less this stack's. The learned potential is poor for open 4f shells, so it melted La in place of Pr, and only the DFT relaxation tells the two apart. There Pr is trivalent, with its 4f electrons held in the core, so their levels are left out of the gap.", "check_against_measurements": "This method missed its check: for six elements, differences between mean shifts were 0.32 V off, where 0.25 was allowed and predicting no change gives 0.44. That supports a large change's direction, and not its size. The other quantities are unchecked. No measured shift was compared for Pr. Measured with Sr alone, in other stacks: the most negative of five caps of unknown dose (Kirsch et al., Applied Physics Letters, 2008), whose shifts were 0.25 to 0.6 V in size (Sivasubramani et al., VLSI Symposium 2007).", "limits": "There is no silicon channel, gate metal or fixed charge, and the layer was put at the interface by hand. The potentials have no explicit long-range electrostatics. PET-MAD's energies favour large dipoles more than r²SCAN's do, so it probably exaggerates differences between layers. The slab's free faces can set its gap. The melt's height is fixed by an assumed volume for each oxide, which the added thickness mostly repeats.", "note": "This is one small glass. Its step scatters from glass to glass by 0.6 to 1.2 V, depending on the layer, so only the mean of many is a prediction. A state's shares are as our DFT code divides it among the atoms, and another division would give other shares.", "caution": "Some of these results are doubtful; see the notes after them.", "zero_of_the_shifts": "The blank only adds HfO₂ to HfO₂, which should shift nothing, yet its vacuum step lies 0.26 ± 0.05 V from that of the stack with no layer, for an unknown cause. So the zero of these shifts is unsure by about that much, and those from the blank were mostly more negative than the measured ones.", "threshold_shift_of_all_cells_V": {"mean": -0.801, "standard_error": 0.067, "cells": 128, "mean_from_the_stack_with_no_layer": -0.536}, "r2SCAN": {"vacuum_step_hafnia_less_silica_eV": -0.881, "slab_gap_eV": 3.749, "highest_filled_state_shares": {"O": 0.94, "Si": 0.01, "Hf": 0.02, "Sr": 0.0, "Pr": 0.03}, "lowest_empty_state_shares": {"O": 0.53, "Si": 0.02, "Hf": 0.02, "Sr": 0.05, "Pr": 0.37}, "threshold_shift_V": -0.977, "largest_force_left_eV_per_angstrom": 0.045, "dopants": {"Pr": {"effective_coordination_number": 5.45, "oxygen_bond_angstrom": 2.397, "share_of_its_oxygens_on_Si": 0.44, "share_of_its_oxygens_on_Hf": 0.52}, "Sr": {"effective_coordination_number": 5.25, "oxygen_bond_angstrom": 2.5, "share_of_its_oxygens_on_Si": 0.42, "share_of_its_oxygens_on_Hf": 0.75}}, "Si_O_Si_bridges": 43, "oxygens_on_one_Si": 10, "O_O_bonds": 0}, "structure_from_the_learned_potentials": {"cell_angstrom": [10.5, 10.5, 30.0], "elements": "O O Si O Si O O O O O Si Si O O O O O O O Si O O Si O O O O O Si O O O O Si O Si O Si O O Si O O O Si O O O Si O Si Si Si Si Si O O O O O O O O O Si Si Si Si O Si O Si Hf O O O Hf Hf O O O O O O Hf Hf O O O O O O O O O O O O O O O Hf Hf O O Hf Hf O O Hf Hf O O O Hf O O Hf Hf Hf O Hf O O O O O Hf O O Hf Hf O Hf O O O O Hf Hf O O Hf Hf O O O O O Sr Pr O O Sr O O Pr O Pr O Pr Pr Pr", "tags": "0001001101111000001110110011010100000101011001001011111111001111100000001122122121212221211112212222221121111222212211221121211222112111121211121111111111111111111", "positions_angstrom": [[3.497, 2.172, 6.517], [4.709, 10.22, 8.844], [0.591, 2.062, 8.879], [7.385, 2.557, 9.497], [2.102, 1.363, 6.527], [1.678, 7.81, 5.419], [0.989, 1.916, 10.436], [2.113, 2.059, 12.852], [9.574, 1.588, 8.535], [8.714, 0.85, 10.865], [6.051, 3.415, 9.413], [9.972, 4.923, 11.775], [4.163, 4.58, 13.026], [1.025, 2.388, 5.862], [9.637, 4.157, 6.61], [4.038, 8.484, 6.071], [7.383, 0.137, 8.486], [5.687, 0.768, 6.677], [4.489, 8.682, 10.888], [4.109, 4.518, 11.423], [10.273, 5.854, 10.453], [10.448, 8.305, 9.152], [4.533, 10.288, 10.447], [9.403, 3.42, 11.405], [1.365, 6.654, 7.8], [8.922, 6.267, 8.23], [8.232, 7.47, 10.538], [2.276, 7.793, 10.086], [2.509, 8.99, 6.177], [0.575, 7.931, 17.564], [2.26, 10.498, 5.652], [3.274, 0.681, 10.908], [4.19, 7.248, 8.448], [8.236, 1.189, 9.354], [9.948, 6.637, 5.884], [6.011, 10.142, 7.818], [7.526, 5.428, 6.19], [3.842, 7.411, 10.041], [5.747, 3.474, 6.592], [6.392, 6.895, 12.642], [4.978, 2.168, 7.131], [9.715, 1.509, 13.302], [8.56, 5.582, 12.365], [4.911, 2.234, 8.774], [9.001, 5.64, 6.739], [8.719, 8.083, 13.065], [5.216, 6.1, 6.552], [1.629, 1.094, 8.076], [2.376, 2.024, 11.283], [0.963, 3.523, 8.239], [8.192, 9.172, 14.132], [9.474, 6.993, 9.573], [6.416, 0.855, 12.628], [4.949, 1.572, 15.131], [7.892, 7.08, 12.103], [4.021, 6.008, 10.786], [0.665, 4.882, 12.818], [6.065, 2.737, 15.081], [6.573, 4.87, 8.645], [2.074, 9.091, 7.73], [7.301, 2.253, 12.544], [5.558, 3.912, 10.878], [3.044, 3.453, 10.837], [3.436, 2.059, 15.371], [8.94, 1.992, 12.025], [6.244, 4.941, 7.038], [4.938, 7.596, 7.08], [1.471, 7.997, 8.725], [6.199, 8.6, 7.352], [1.042, 6.544, 6.201], [1.518, 5.007, 5.917], [0.704, 3.779, 6.636], [9.686, 8.844, 20.557], [4.618, 5.191, 20.949], [6.356, 6.45, 22.766], [9.856, 3.927, 22.576], [6.367, 4.082, 20.434], [8.105, 5.334, 23.058], [8.101, 9.214, 24.512], [8.146, 10.448, 20.927], [6.355, 3.925, 22.574], [8.177, 5.124, 20.955], [2.855, 6.449, 22.767], [2.474, 9.162, 14.953], [4.605, 5.335, 23.058], [1.104, 0.087, 23.044], [8.108, 6.775, 24.578], [9.72, 10.099, 18.927], [9.854, 1.206, 22.758], [4.544, 9.946, 20.854], [8.348, 2.882, 17.707], [2.39, 2.137, 19.43], [5.887, 8.215, 18.784], [4.602, 9.214, 24.516], [4.605, 6.774, 24.581], [4.864, 2.79, 20.117], [6.352, 9.178, 22.562], [4.603, 3.961, 24.527], [9.855, 6.452, 22.756], [4.603, 1.519, 24.572], [9.855, 9.181, 22.56], [6.356, 7.924, 24.148], [2.527, 8.616, 16.824], [2.53, 6.607, 16.965], [2.855, 9.175, 22.562], [6.455, 9.308, 17.1], [3.079, 3.79, 20.421], [10.15, 5.18, 18.766], [2.719, 9.882, 18.602], [1.104, 5.335, 23.057], [9.855, 7.922, 24.143], [1.106, 3.961, 24.529], [1.104, 1.518, 24.574], [7.839, 2.69, 20.344], [2.855, 7.924, 24.149], [2.854, 1.202, 22.756], [1.128, 4.808, 20.877], [1.375, 6.314, 18.844], [9.855, 2.668, 24.156], [6.354, 2.667, 24.154], [5.103, 0.83, 13.599], [9.673, 9.302, 16.984], [8.103, 3.96, 24.53], [8.173, 0.268, 16.955], [2.853, 3.925, 22.573], [10.198, 2.131, 19.555], [0.491, 2.73, 15.381], [4.603, 0.086, 23.042], [1.1, 6.774, 24.578], [6.354, 1.202, 22.76], [8.303, 1.307, 18.964], [1.078, 0.773, 18.959], [8.104, 1.519, 24.576], [2.766, 8.981, 20.459], [0.818, 7.701, 20.304], [6.442, 4.932, 18.607], [4.605, 8.322, 16.566], [1.103, 9.213, 24.514], [9.749, 3.966, 20.406], [8.104, 0.088, 23.043], [6.53, 0.158, 18.864], [8.037, 7.893, 20.396], [6.497, 9.244, 20.392], [2.854, 2.668, 24.152], [8.002, 4.686, 15.334], [7.479, 10.321, 13.219], [2.805, 4.822, 18.775], [6.961, 8.736, 15.089], [8.146, 8.025, 17.28], [4.766, 8.639, 14.039], [1.176, 0.635, 14.535], [1.143, 10.307, 20.819], [5.858, 0.396, 11.177], [4.407, 1.285, 18.394], [0.86, 0.136, 16.945], [9.536, 9.622, 14.936], [8.284, 5.533, 17.433], [3.155, 7.326, 19.527], [2.021, 3.961, 14.42], [5.35, 0.422, 16.222], [8.603, 2.335, 15.567], [4.642, 6.311, 18.134], [6.576, 4.567, 13.59]]}, "structure_after_r2SCAN": {"cell_angstrom": [10.5, 10.5, 30.0], "elements": "O O Si O Si O O O O O Si Si O O O O O O O Si O O Si O O O O O Si O O O O Si O Si O Si O O Si O O O Si O O O Si O Si Si Si Si Si O O O O O O O O O Si Si Si Si O Si O Si Hf O O O Hf Hf O O O O O O Hf Hf O O O O O O O O O O O O O O O Hf Hf O O Hf Hf O O Hf Hf O O O Hf O O Hf Hf Hf O Hf O O O O O Hf O O Hf Hf O Hf O O O O Hf Hf O O Hf Hf O O O O O Sr Pr O O Sr O O Pr O Pr O Pr Pr Pr", "tags": "0001001101111000001110110011010100000101011001001011111111001111100000001122122121212221211112212222221121111222212211221121211222112111121211121111111111111111111", "positions_angstrom": [[3.497, 2.172, 6.517], [4.709, 10.22, 8.844], [0.591, 2.062, 8.879], [7.388, 2.557, 9.508], [2.102, 1.363, 6.527], [1.678, 7.81, 5.419], [1.021, 1.898, 10.421], [2.163, 2.07, 12.824], [9.574, 1.588, 8.535], [8.758, 0.814, 10.832], [6.054, 3.411, 9.412], [10.007, 4.875, 11.732], [4.176, 4.575, 13.016], [1.025, 2.388, 5.862], [9.637, 4.157, 6.61], [4.038, 8.484, 6.071], [7.383, 0.137, 8.486], [5.687, 0.768, 6.677], [4.509, 8.682, 10.886], [4.117, 4.522, 11.415], [10.304, 5.847, 10.434], [10.448, 8.305, 9.152], [4.564, 10.289, 10.446], [9.476, 3.364, 11.331], [1.365, 6.654, 7.8], [8.922, 6.267, 8.23], [8.204, 7.416, 10.488], [2.285, 7.802, 10.081], [2.509, 8.99, 6.177], [0.705, 7.789, 17.382], [2.26, 10.498, 5.652], [3.312, 0.689, 10.898], [4.19, 7.248, 8.448], [8.236, 1.189, 9.354], [9.948, 6.637, 5.884], [6.011, 10.142, 7.818], [7.526, 5.428, 6.19], [3.849, 7.414, 10.041], [5.747, 3.474, 6.592], [6.401, 6.795, 12.585], [4.978, 2.168, 7.131], [9.811, 1.456, 13.244], [8.544, 5.469, 12.264], [4.911, 2.234, 8.774], [9.001, 5.64, 6.739], [8.781, 7.943, 12.977], [5.216, 6.1, 6.552], [1.629, 1.094, 8.076], [2.411, 2.03, 11.258], [0.963, 3.523, 8.239], [8.313, 9.096, 14.0], [9.487, 6.982, 9.568], [6.515, 0.777, 12.575], [5.0, 1.472, 15.064], [7.895, 6.975, 12.039], [4.024, 6.006, 10.773], [0.675, 4.842, 12.798], [6.069, 2.682, 14.98], [6.573, 4.87, 8.645], [2.074, 9.091, 7.73], [7.38, 2.201, 12.521], [5.575, 3.908, 10.885], [3.059, 3.464, 10.801], [3.461, 1.904, 15.248], [9.022, 1.951, 11.984], [6.244, 4.941, 7.038], [4.938, 7.596, 7.08], [1.471, 7.997, 8.725], [6.199, 8.6, 7.352], [1.042, 6.544, 6.201], [1.518, 5.007, 5.917], [0.704, 3.779, 6.636], [9.875, 8.756, 20.368], [4.805, 5.109, 20.751], [6.549, 6.322, 22.575], [10.049, 3.799, 22.386], [6.55, 4.013, 20.234], [8.299, 5.206, 22.868], [8.295, 9.086, 24.321], [8.345, 10.332, 20.75], [6.549, 3.797, 22.384], [8.369, 5.019, 20.757], [3.049, 6.321, 22.577], [2.603, 9.065, 14.778], [4.798, 5.207, 22.867], [1.297, -0.041, 22.853], [8.302, 6.647, 24.388], [9.908, 10.002, 18.73], [10.048, 1.078, 22.567], [4.726, 9.846, 20.652], [8.521, 2.834, 17.583], [2.569, 2.027, 19.27], [6.026, 8.105, 18.618], [4.796, 9.086, 24.325], [4.799, 6.646, 24.39], [5.049, 2.713, 19.956], [6.546, 9.05, 22.372], [4.797, 3.833, 24.336], [10.049, 6.324, 22.566], [4.797, 1.391, 24.382], [10.049, 9.053, 22.37], [6.55, 7.796, 23.958], [2.642, 8.521, 16.637], [2.662, 6.484, 16.744], [3.049, 9.047, 22.371], [6.588, 9.197, 16.944], [3.264, 3.701, 20.225], [10.331, 5.058, 18.571], [2.882, 9.748, 18.437], [1.298, 5.207, 22.866], [10.049, 7.794, 23.952], [1.299, 3.833, 24.338], [1.298, 1.39, 24.384], [8.003, 2.59, 20.165], [3.049, 7.796, 23.958], [3.048, 1.074, 22.566], [1.314, 4.704, 20.685], [1.54, 6.199, 18.644], [10.049, 2.54, 23.965], [6.548, 2.539, 23.964], [5.221, 0.694, 13.555], [9.817, 9.189, 16.814], [8.297, 3.832, 24.34], [8.354, 0.197, 16.76], [3.047, 3.797, 22.382], [10.383, 2.016, 19.374], [0.539, 2.614, 15.377], [4.797, -0.042, 22.852], [1.294, 6.646, 24.388], [6.548, 1.074, 22.569], [8.496, 1.227, 18.788], [1.266, 0.667, 18.775], [8.298, 1.391, 24.386], [2.926, 8.85, 20.284], [1.0, 7.613, 20.105], [6.591, 4.875, 18.405], [4.739, 8.194, 16.392], [1.297, 9.085, 24.324], [9.93, 3.856, 20.211], [8.298, -0.04, 22.852], [6.766, 0.008, 18.698], [8.242, 7.79, 20.196], [6.697, 9.115, 20.216], [3.048, 2.54, 23.962], [8.102, 4.578, 15.165], [7.626, 10.243, 13.062], [2.983, 4.708, 18.566], [7.059, 8.7, 14.938], [8.292, 7.918, 17.084], [4.84, 8.464, 13.883], [1.284, 0.568, 14.455], [1.324, 10.207, 20.633], [5.922, 0.388, 11.116], [4.614, 1.058, 18.42], [1.074, -0.056, 16.768], [9.688, 9.516, 14.761], [8.46, 5.43, 17.259], [3.309, 7.196, 19.363], [2.06, 3.9, 14.399], [5.454, 0.361, 16.171], [8.674, 2.259, 15.427], [4.77, 6.23, 17.956], [6.605, 4.447, 13.468]]}, "notes_on_the_results": {"known_limit": "Where our DFT code holds a lanthanide's 4f shell in the core, it uses pslibrary's PAW files with an added f projector. That projector was set by agreement with VASP, so a repeat in VASP isn't wholly independent. "}, "run_times": ["melt and quench of 2 cells with the learned potential PET-MAD, 64 runs (163 atoms): 2,326 to 5,967 s each on 4 vCPUs (AMD EPYC, Intel Xeon).", "r²SCAN relaxation in our DFT code, 128 runs (163 atoms): 181 to 1,067 s each on 16 vCPUs (AMD EPYC, Intel Xeon).", "HSE06 single point in our DFT code, 4 runs (163 atoms): 485 to 1,467 s each on 16 vCPUs (AMD EPYC, Intel Xeon)."]}